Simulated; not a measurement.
{"formula": "Na2YScO4", "space_group": "P2/m", "property": "effective masses", "method": {"name": "r²SCAN without spin–orbit coupling or phonons, as the bare bands' conductivity masses, averaged over each edge's carriers at 300 K", "program": "The DFT code and BoltzTraP2 26.3.1", "known_error": "In our tests against HSE06 with spin–orbit coupling, r²SCAN's mean masses were 8% off for the electrons of 12 semiconductors and 13% off for the holes of nine, which were mostly too light."}, "notes": ["A carrier's mass is the harmonic mean over directions.", "The distance to the next band is the least at one k-point, among the states within 0.1 eV of the edge.", "Coordinates of k are in the reciprocal axes of the conventional cell.", "The remaining notes are on the crystal's structure and ground state.", "The gap in r²SCAN is typically 20 to 30% too narrow, by our tests."], "structure": {"cell": {"a": 5.686, "b": 3.283, "c": 5.769, "beta": 109.2}, "sites": [["Na", "1a", 0, 0, 0], ["Na", "1e", 0.5, 0.5, 0], ["Y", "1f", 0, 0.5, 0.5], ["Sc", "1g", 0.5, 0, 0.5], ["O", "2m", 0.2513, 0, 0.7101], ["O", "2n", 0.2762, 0.5, 0.293]], "relaxed_in": "r²SCAN", "starting_structure": "a calculated one from the Alexandria database"}, "values": {"electron_mass_mₑ": 1.2, "electron_masses_by_direction_mₑ": {"at 8° from a": 0.92, "along b": 1.1, "at 8° from the normal to the ab plane": 1.9}, "electron_density_of_states_mass_mₑ": 1.3, "effective_density_of_conduction_states_at_300_K_per_cm3": 3.7e+19, "conduction_bottom_at": "zone-boundary point k = (0.5, 0.5, −0.5)", "distance_to_the_next_conduction_band_eV": 0.24, "hole_mass_mₑ": 2.5, "hole_masses_by_direction_mₑ": {"along a": 1.8, "along b": 2.2, "normal to the ab plane": 5.1}, "hole_density_of_states_mass_mₑ": 4.3, "effective_density_of_valence_states_at_300_K_per_cm3": 2.2e+20, "valence_top_at": "Γ", "distance_to_the_next_valence_band_eV": 0.0}, "ground_state": {"method": "r²SCAN", "program": "dft", "energy_above_hull_meV_per_atom": 30, "magnetic_order": "none"}, "run_times": {"this_property": ["r²SCAN single point with band energies, 2 runs (8 atoms, 96 k-points): 14 s (bands at 144 k-points) and 14 s (bands at 258 k-points) on 4 vCPUs (Intel Xeon).", "r²SCAN single point with band energies, 3 runs (8 atoms, 96 k-points): from 5 s (bands at 285 k-points) to 8 s (bands at 320 k-points) on 16 vCPUs (Intel Xeon), summing to 20 s.", "BoltzTraP2, band interpolation and Boltzmann transport (8 atoms, 6 bands, 655 irreducible k-points): 9 s on 4 vCPUs (AMD EPYC).", "Together these used 7.8 vCPU-minutes."]}}